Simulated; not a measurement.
{"formula": "Ba3TaN3Cl2", "space_group": "P6_3cm", "property": "Bader charges", "method": {"name": "r²SCAN, with Bader's analysis of the density", "program": "our DFT code", "known_error": "In our tests on over 100 crystals, our DFT code's and VASP's mean charges of an element differed by 0.01 e in the median, and by about 0.3 e at most, in perchlorates, where our DFT code's match a calculation with all the electrons."}, "notes": ["Sites are numbered by element in the order of the structure's list, and are given only where an element's atoms differ by 0.05 e or more.", "A Bader charge is not an oxidation state: in a salt it's usually smaller, and in an alloy it also counts how the atoms share the space.", "Our own script averages the atoms' charges, and gives any maximum of the density on a bond between two like atoms of a non-metal or metalloid to those atoms.", "The values leave out spin–orbit coupling.", "The remaining notes are on the crystal's structure and ground state.", "The gap in r²SCAN is typically 20 to 30% too narrow, by our tests."], "values": {"mean_charges_e": {"Ba": 1.49, "Ta": 2.34, "N": -1.72, "Cl": -0.83}, "charges_of_unlike_sites_e": {"N1": -1.76, "N2": -1.7}, "mean_basin_volumes_Å3": {"Ba": 26.2, "Ta": 12.7, "N": 20.1, "Cl": 29.4}}, "structure": {"cell": {"a": 15.079, "c": 6.407}, "sites": [["Ba", "6c", 0.1992, 0, 0], ["Ba", "12d", 0.1595, 0.4695, 0.4308], ["Ta", "6c", 0.423, 0, 0.9657], ["N", "6c", 0.4871, 0, 0.6896], ["N", "12d", 0.1143, 0.4035, 0.0072], ["Cl", "2a", 0, 0, 0.2488], ["Cl", "4b", "1/3", "2/3", 0.1893], ["Cl", "6c", 0.2293, 0, 0.4962]], "relaxed_in": "r²SCAN", "starting_structure": "a calculated one from the Materials Project"}, "ground_state": {"method": "r²SCAN", "program": "our DFT code", "energy_above_hull_meV_per_atom": 0, "magnetic_order": "none"}, "run_times": {"this_property": ["Our DFT code, r²SCAN single point with Bader charges (54 atoms, 54 k-points): 66 s on 16 vCPUs (AMD EPYC)."]}}